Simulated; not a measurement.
{"fragment": "Rh(CH2CHCH2)3", "formula": "RhC9H15", "covered_by": "I*, 6 in the cell, or 3.8 a nm²", "face": "Rh(111)", "about": "Part of a network of reactions for the thermal atomic layer deposition of Rh on itself. The slab was cut from the crystal at rev-vdW-DF2's lattice (a = 3.811 Å), and is 6.6 Å thick, with its lowest 50% of atoms held. In rev-vdW-DF2's tests of this slab with Cl, CO and an adatom, a finer k-mesh than the energies' moved an energy of adsorption by up to 0.01 eV (0.6%), a wider cell (where the site was the same) by 0.04 eV (2.1%), and more held layers by 0.06 eV (3.0%), where the percentages are of those energies' mean size. The clean slab has no moment in rev-vdW-DF2, but r²SCAN+rVV10 has a magnetic state that is 3 meV an atom lower, which isn't used.", "method": "Plane-wave PAW DFT in our DFT code. rev-vdW-DF2 made the structures and vibrations, from starts that learned potentials proposed, and r²SCAN+rVV10, optB88-vdW and RPBE are single points on those structures. optB88-vdW is close kin to rev-vdW-DF2, so their agreement shows little. RPBE has no dispersion, so it binds large fragments too weakly, to the slab and to each other. A star marks what is adsorbed. Energies are electronic, with no zero-point energy unless they say so. PET-MAD ran with D3 dispersion. The slab is Rh100, with its lowest 50 atoms held, in a cell of 1.57 nm² by 27.5 Å, with a dipole correction. Its k-mesh is 2×2 shifted for structures and 3×3 for energies, which are extrapolated from a Gaussian smearing of 0.2 eV. Each energy had a search for lower electronic states. rev-vdW-DF2's also tested for a magnet, and the other methods have spin only where it found one. In a bond or a structure the slab's atoms are marked (s) and the layer's (l), and z is from the slab's highest atom under the layer alone. Atoms count as bonded within 1.22 times the sum of their covalent radii plus 0.1 Å, and hollows of different stacking aren't told apart. Wavenumbers are with the slab held still, so by the reduced mass the stretch of a bond to one of its atoms is too low, by up to about half where that atom is much the lighter. The layer is held still too, so the stretch of a heavy atom's bond to one of its light atoms can be several times too low. The layer's copies are spectators, and whatever the equation names is added to them. Every structure has that same count, which stay whole on the slab but are arranged anew, and its energy is taken against the layer alone, as its own search arranged it, which needn't be the lowest way. What is added can squeeze the spectators into the rest of a small cell, which can cost more than on a wide face at this coverage. Only a metal atom that is added, bare or in a complex, may bond to spectators, and not if one of its ligands is their like. Any other bond to one counts as another species, and so as another step. Whether such a layer would form, or last at a process's temperature, isn't tested here.", "the_layer_alone_in_rev-vdW-DF2": {"copies_by_their_bonds": {"I to 3 Rh": 6}}, "known_errors": ["Against 9 binding energies of H, O and small molecules on Ru, Rh and Ir, derived from measurements, the mean absolute error was 0.33 eV (29% of the mean size) in rev-vdW-DF2, 0.49 (43%) in r²SCAN+rVV10, 0.33 (29%) in optB88-vdW and 0.29 (25%) in RPBE. In rev-vdW-DF2, all of them were too strong. RPBE's error is mostly that of NH₃ and two alkanes, which it binds too weakly or not at all. In rev-vdW-DF2, 7 differences between them of over 0.2 eV (0.61 on average) were 25% off, and 100% had the right sign. So rev-vdW-DF2 missed our pass mark (0.2 eV and 25%, with differences under 50% off and 85% right in sign). Trends between faces are barely tested. No measured case had a halogen, a precursor or a large ligand, or was on Mo or a compound.", "In all 26 whole reactions that were checked against tabulated enthalpies (of metal halides, carbonyls and RuO₄), all four methods put the way from the gaseous precursor to the film too far uphill, by a mean 1.6 to 1.9 eV a molecule (47% to 57% of the mean size). Their spread doesn't show this error, and how it's shared among the steps is unknown.", "That check is of clean faces. Among spectators only two values were checked, water's binding among O on Ru and CO's barrier to burning among O on Rh (with 0.44 of a layer, against the measured 0.5), and the mean absolute error was 0.18 eV (20% of the mean size) in rev-vdW-DF2, 0.33 (37%) in r²SCAN+rVV10, 0.18 (21%) in optB88-vdW and 0.27 (30%) in RPBE. These are too few for a pass.", "A lower arrangement may exist. A fragment that is no step's reactant has seldom had such a start.", "Of 161 random states and tops on covered faces, a search twice as long from another seed found one lower by over 0.1 eV for 29 (18%), by 1.12 eV at most, and only a higher one for 25. It found one for 1 of the 2 that had none.", "In 14 random cases with no spin in the narrower cells, VASP's r²SCAN+rVV10 gave the saddles' heights over their two ends within 0.008 eV of this program's on average (1.0% of their mean size), and 0.04 eV at worst."], "search": "The learned potential PET-MAD relaxed 56 starts, and then 32 changes to the lowest. The starts brought the free molecule down onto the layer or into a hole in it, or took its poses from the clean face, so a lower form may lie behind a barrier. One more had DFT's state on the clean face, held while the spectators settled. Some were set aside, as it broke up (3 starts). Another learned potential relaxed the lowest again. DFT relaxed 6 of the proposed structures.", "reaction": "Rh(CH2CHCH2)3(g) → Rh(CH2CHCH2)3*", "its_energy_eV": {"covered": {"rev-vdW-DF2": -2.14, "r²SCAN+rVV10": -2.64, "optB88-vdW": -2.17, "RPBE": 1.19, "range": "3.83 eV, 188% of their mean size (0.50 eV without RPBE)", "signs": "differ, but only by RPBE's"}, "clean": {"rev-vdW-DF2": -2.86, "r²SCAN+rVV10": -3.39, "optB88-vdW": -2.84, "RPBE": -0.22}}, "rise_from_the_clean_face_eV": {"rev-vdW-DF2": 0.72, "r²SCAN+rVV10": 0.74, "optB88-vdW": 0.67, "RPBE": 1.41, "range": "0.74 eV, 84% of their mean size (0.07 eV without RPBE)", "signs": "agree"}, "in_rev-vdW-DF2": {"bonded": "Rh to 3 Rh; C to 1 Rh (×4); H to 1 Rh", "bonded_on_the_clean_face": "Rh to 3 Rh; C to 1 Rh (×3); C to 2 Rh; H to 1 Rh", "bonds_to_the_slab_Å": {"Rh1–Rh(s)": [2.64, 2.66, 2.67], "C7–Rh(s)": [2.11], "C10–Rh(s)": [2.12], "C18–Rh(s)": [2.1], "C23–Rh(s)": [2.13], "H24–Rh(s)": [1.87]}, "own_bonds_Å": {"Rh1–C2": 2.19, "Rh1–C5": 2.26, "C2–C5": 1.41, "C5–C7": 1.47, "Rh1–C13": 2.19, "C10–C13": 1.48, "Rh1–C15": 2.13, "C13–C15": 1.42, "Rh1–C21": 2.16, "C18–C21": 1.49, "C21–C23": 1.47, "C23–H24": 1.17}, "bader_charge_e": -0.25, "bader_charges_e": {"Rh1": 0.37, "C2": -0.09, "C5": -0.06, "C7": -0.1, "C10": -0.11, "C13": -0.06, "C15": -0.09, "C18": -0.12, "C21": -0.05, "C23": -0.15}, "work_function_eV": {"the_layer_alone": 4.5, "with_it": 4.28}, "wavenumbers_cm-1": "86 93 130 149 158 179 191 192 211 231 254 265 303 346 361 378 403 411 424 430 445 505 509 542 596 620 628 705 737 772 825 871 880 888 917 920 941 948 979 985 992 995 1012 1016 1087 1119 1140 1166 1173 1204 1223 1276 1343 1350 1357 1372 1391 1404 1455 1475 2138 2876 2928 2930 2939 2991 2996 2997 3009 3011 3031 3043 3062 3092 3109", "to_the_nearest_spectators_Å": ["H6–I(l) 2.65", "H16–I(l) 2.67", "H25–I(l) 2.91"], "structure_Å": "Rh1 0.00 0.00 2.17; C2 -1.19 0.58 3.92; H3 -1.90 -0.19 4.22; H4 -0.51 0.90 4.71; C5 -1.54 1.49 2.91; H6 -0.97 2.43 2.87; C7 -2.83 1.52 2.22; H8 -3.32 2.49 2.38; H9 -3.51 0.71 2.53; C10 2.82 1.46 2.26; H11 3.11 2.50 2.46; H12 3.67 0.78 2.40; C13 1.67 1.07 3.10; H14 1.17 1.90 3.61; C15 1.52 -0.23 3.65; H16 2.23 -1.01 3.34; H17 1.09 -0.38 4.64; C18 0.17 -3.14 2.15; H19 1.20 -3.17 2.51; H20 -0.32 -4.10 2.42; C21 -0.63 -2.01 2.68; H22 -0.67 -1.97 3.78; C23 -1.89 -1.77 1.98; H24 -2.40 -2.81 1.78; H25 -2.65 -1.20 2.52; Rh(s) -1.42 -0.87 0.11; Rh(s) 1.30 -0.83 0.01; Rh(s) -0.03 1.50 -0.04; Rh(s) -2.71 1.49 0.11; Rh(s) 2.64 1.49 0.15; Rh(s) 0.03 -3.17 0.05; Rh(s) -2.70 -3.17 -0.03; I(l) 0.04 4.78 2.19; I(l) 4.14 -2.47 2.18; I(l) -5.50 -1.67 2.18"}, "notes": ["Rh(CH2CHCH2)3* is bound differently on the clean face (Rh to 3 Rh; C to 1 Rh (×3); C to 2 Rh; H to 1 Rh), so the two faces' values are of unlike states."], "doubts": ["Some of these results are doubtful; see the notes after them."], "notes_on_the_results": {"doubts": ["On PET-MAD 8 of 64 starts of Rh(CH2CHCH2)3* on the clean face broke up, so it may split as it lands. Its state is only the lowest that stayed whole."]}, "run_times": ["a search for a fragment's layers with the learned potential PET-MAD (120 atoms): 3,803 s on 16 vCPUs (Intel Xeon).", "anneals by molecular dynamics, and relaxations with a learned potential, and not DFT (106 atoms): 97 s on one shared H100.", "relaxations with a learned potential, and not DFT, 2 runs (106 to 131 atoms): 1 s each on one shared H100.", "rev-vdW-DF2 relaxation of a slab in our DFT code, 10 runs (106 to 131 atoms): 119 to 2,279 s each on 16 vCPUs (AMD EPYC, AMD EPYC 9755, Intel Xeon).", "rev-vdW-DF2 single point on a slab in our DFT code, with a search for lower electronic states, 4 runs (106 to 131 atoms): 72 to 2,473 s each on 16 vCPUs (AMD EPYC, Intel Xeon, Intel Xeon 6975P-C).", "a search for a fragment's poses with the learned potential PET-MAD (125 atoms): 641 s on 16 vCPUs (AMD EPYC).", "a search for a fragment's poses among spectators with the learned potential PET-MAD (131 atoms): 786 s on 16 vCPUs (Intel Xeon).", "a search for spectators' places around a held fragment with the learned potential PET-MAD (131 atoms): 102 s on 16 vCPUs (AMD EPYC).", "r²SCAN+rVV10 single point on a slab in our DFT code, with a search for lower electronic states, 2 runs (106 to 131 atoms): 371 to 924 s each on 16 vCPUs (AMD EPYC, AMD EPYC 9755).", "optB88-vdW single point on a slab in our DFT code, with a search for lower electronic states, 2 runs (106 to 131 atoms): 168 to 315 s each on 16 vCPUs (AMD EPYC 9755, Intel Xeon).", "RPBE single point on a slab in our DFT code, with a search for lower electronic states, 2 runs (106 to 131 atoms): 79 to 175 s each on 16 vCPUs (AMD EPYC, Intel Xeon 6975P-C).", "rev-vdW-DF2 force constants of an adsorbate by finite differences in our DFT code, 5 runs (131 atoms): 2,685 to 3,157 s each on 16 vCPUs (AMD EPYC 9755)."]}